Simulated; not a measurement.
{"formula": "Ba2LuS3Br", "space_group": "P4/nmm", "property": "orbital make-up of the electronic states", "method": {"name": "r²SCAN+rVV10, with Löwdin's projections of the states", "program": "our DFT code", "known_error": "In our tests on 61 crystals, our DFT code and VASP agreed within 0.05 eV on a centre and 1 point on a share nine times in ten, but another choice of orbitals often changes a share by 10 to 60% of itself, and typically moves a centre by 0.1 eV, or by 0.3 for an early metal's d and 0.7 for a metal's p."}, "notes": ["Our DFT code projects the states on free atoms' orbitals, made orthogonal by Löwdin's method, and our own script averages over energy, so counts and shares are approximate.", "A shell's centre is the mean energy of the middle 80% of its filled states, over all its element's atoms, and its marks are the means around their 10% and 90% points. Its count includes its share of the bonds, so a formally empty shell has one too.", "Energies are from the valence-band top, and states are counted down to −12 eV, or −17 for Ba 5p, Lu 5d, S 3p and Br 4p. A shell may have gaps between its marks, so its centre is a mean and needn't be a level. Weight in a distant band can pull a mark far out, and the centre too.", "The shares of the highest filled and the lowest empty state are means over any states that are degenerate with them. Those within 0.3 eV can differ, since a flatter band nearby can outweigh that state.", "The rest of the states lies in shells that aren't named, such as most elements' outer s, or in no orbital, as between the atoms. Most metals' empty p shells aren't projected on, so their neighbours' counts and shares take in part of that weight.", "The empty d shell of Ba is projected on for the shares, and not for the counts.", "The d shells of Ba and Lu are wide enough to take in part of the neighbours' states, so their weight in the filled states can be too high.", "r²SCAN puts Lu's filled 4f levels too high, so their centre is too shallow.", "These states are calculated without spin–orbit coupling, which would split Ba 5p, Br 4p and Lu 4f.", "The remaining notes are on the crystal's structure and ground state.", "The gap in r²SCAN+rVV10 is typically 20 to 30% too narrow, by our tests."], "structure": {"origin_choice": 2, "cell": {"a": 5.045, "c": 16.414}, "sites": [["Ba", "2c", 0.25, 0.25, 0.109], ["Ba", "2c", 0.25, 0.25, 0.371], ["Lu", "2c", 0.25, 0.25, 0.7707], ["S", "2c", 0.25, 0.25, 0.9232], ["S", "4f", 0.75, 0.25, 0.255], ["Br", "2c", 0.25, 0.25, 0.571]], "relaxed_in": "r²SCAN+rVV10", "starting_structure": "a calculated one, made by putting other elements into a structure from the Materials Project or the Crystallography Open Database and relaxing it with the learned potential PET-OMat"}, "values": {"filled_shells": {"Ba 5p": {"electrons_per_atom": 6.0, "centre_eV": -12.31, "lower_mark_eV": -12.8, "upper_mark_eV": -11.4}, "Lu 5d": {"electrons_per_atom": 2.1, "centre_eV": null, "lower_mark_eV": null, "upper_mark_eV": -1.0}, "Lu 4f": {"electrons_per_atom": 14.0, "centre_eV": -3.22, "lower_mark_eV": -3.3, "upper_mark_eV": -3.1}, "S 3p": {"electrons_per_atom": 5.1, "centre_eV": -1.48, "lower_mark_eV": -3.0, "upper_mark_eV": -0.4}, "Br 4p": {"electrons_per_atom": 5.7, "centre_eV": -2.7, "lower_mark_eV": -3.4, "upper_mark_eV": -1.7}}, "shares_within_0.3_eV_of_the_valence_band_top_percent": {"S 3p": 90, "Ba 5d": 4, "Lu 5d": 2, "Lu 4f": 1, "Br 4p": 1, "the rest": 2}, "shares_within_0.3_eV_of_the_conduction_band_bottom_percent": {"Lu 5d": 68, "Ba 5d": 24, "S 3p": 3, "the rest": 6}, "shares_of_the_highest_filled_state_percent": {"S 3p": 91, "Ba 5d": 8, "the rest": 1}, "shares_of_the_lowest_empty_state_percent": {"Lu 5d": 70, "Ba 5d": 25, "the rest": 6}}, "ground_state": {"method": "r²SCAN+rVV10", "program": "our DFT code", "energy_above_hull_meV_per_atom": 35, "magnetic_order": "none"}, "notes_on_the_results": {"notes": ["Part of Lu 5d lies far down, among the s bands, which pull its lower mark down to −11.7 eV, and can pull its centre too, which comes out at −3.61 eV, so neither is given as a value.", "The highest energy at which Ba 5p holds most of the states is −12.11 eV, and the next band begins 0.55 eV above that."]}, "run_times": {"this_property": ["Our DFT code, r²SCAN+rVV10 single point with density of states, 2 runs (14 atoms, 75 k-points, 484-point k-mesh for the density of states): 34 to 39 s each on 16 vCPUs (Intel Xeon).", "Of these, the runs added for the analysis of the shells (methods run: r²SCAN+rVV10) used 10 vCPU-minutes.", "Of these, the runs added for the analysis of the band edges (methods run: r²SCAN+rVV10) used 9.1 vCPU-minutes.", "A calculation may also rest on runs that weren't added for it."]}}